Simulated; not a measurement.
{"formula": "Ac3CoO6", "space_group": "Cmc2_1", "property": "refractive index and optical absorption", "method": {"name": "r²SCAN+U by independent particles, moved to HSE06's gap, without excitons, local fields, phonons or spin–orbit coupling", "program": "dft", "known_error": "We have no test on magnets, and in our tests on 54 other crystals with direct gaps over 1.2 eV, it missed the refractive index measured below the gap by 3% on average."}, "notes": ["In a magnet one shift for all transitions is crude, and those within an ion's own shell, which colour many such crystals, are missing.", "Spin–orbit coupling, which is left out, narrows the band gap by an estimated 0.05 eV, and may move the onsets by as much.", "The onsets share the error of HSE06's gap. In our tests on 44 magnetic insulators of 3d metals, HSE06 missed the measured gap, mostly an edge of absorption, by 0.7 eV on average, and was usually too wide.", "The remaining notes are on the crystal's structure and ground state.", "In our tests on oxides, the gap in r²SCAN with a U missed measured ones by 0.5 eV on average, and was about as often too wide as too narrow.", "r²SCAN+U can choose the wrong magnetic order, or give one to a crystal that really has none."], "caution": "The crystal's structure or ground state is in some doubt; see the notes after the results.", "values": {"refractive_index_at_long_wavelengths": 1.97, "electronic_permittivity": 3.87, "refractive_index_at_589_nm": 2.02, "refractive_index_at_589_nm_by_polarisation": {"along a": 1.98, "along b": 2.02, "along c": 2.05}, "birefringence_at_long_wavelengths": 0.062, "birefringence_at_589_nm": 0.077, "abbe_number": 25, "onset_of_direct_absorption_at_1_per_μm_eV": 3.37, "onset_above_band_gap_eV": 0.13, "onset_of_direct_absorption_at_10_per_μm_eV": 4.0, "direct_absorption_at_589_nm_per_μm": 0, "efficiency_of_an_ideal_solar_cell_0.5_μm_thick_by_direct_absorption_percent": 1.6}, "structure": {"cell": {"a": 9.746, "b": 12.212, "c": 5.852}, "sites": [["Co", "4a", 0, 0.1862, 0], ["Ac", "4a", 0, 0.3933, 0.4264], ["Ac", "8b", 0.1966, 0.1108, 0.4638], ["O", "4a", 0, 0.0512, 0.1388], ["O", "4a", 0, 0.2143, 0.6921], ["O", "8b", 0.1485, 0.2579, 0.1637], ["O", "8b", 0.1588, 0.4892, 0.6993]], "relaxed_in": "r²SCAN+U (U = 2.3 eV on Co)", "starting_structure": "a calculated one from the Alexandria database"}, "ground_state": {"method": "r²SCAN+U", "program": "dft", "energy_above_hull_meV_per_atom": 22, "magnetic_order": "ferromagnetic", "kind_of_order_is_decided_in_this_method": false}, "notes_on_the_results": {"notes": ["Every transition is moved up by 1.32 eV, which makes the least direct gap 3.25 eV, as in HSE06. That is also its band gap, to within 0.02 eV.", "The transition across r²SCAN+U's least direct gap, at Γ, is forbidden or nearly so: its Kane energy 2|p|²/m is under 0.01 eV. The first transition at that point whose mean Kane energy is 1 eV or more lies 2.00 eV higher.", "The polarisations' onsets lie close together: their spread, from where one reaches 1 per μm to where all do, is 0.05 eV.", "Up to 10 eV, the mean ε₂, smoothed by 0.1 eV, has peaks of 0.35 at 3.6 eV, 1.4 at 4.1 eV and 3.4 at 7.8 eV.", "The remaining notes are on the crystal's structure and ground state.", "The magnetic order is undecided, since the lowest states are too close to rank with confidence."]}, "run_times": {"this_property": ["HSE06 single point with band energies (20 atoms, 3×3×3 k-mesh, bands at 1 k-point, spin-polarised): 80 s on 32 vCPUs (Intel Xeon).", "r²SCAN+U single point with independent-particle optics, 2 runs (20 atoms, 128 k-points, spin-polarised): 4.2 min (1 k-point for the optics, 113 empty bands) and 15 min (152 empty bands, k·p interpolation between the k-points) on 16 vCPUs.", "Together these used 5.7 vCPU-hours."]}}